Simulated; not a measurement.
{"formula": "TaNS", "space_group": "R-3m", "property": "orbital make-up of the electronic states", "method": {"name": "r²SCAN+rVV10, with Löwdin's projections of the states", "program": "our DFT code", "known_error": "In our tests on 61 crystals, our DFT code and VASP agreed within 0.05 eV on a centre and 1 point on a share nine times in ten, but another choice of orbitals often changes a share by 10 to 60% of itself, and typically moves a centre by 0.1 eV, or by 0.3 for an early metal's d and 0.7 for a metal's p."}, "notes": ["Our DFT code projects the states on free atoms' orbitals, made orthogonal by Löwdin's method, and our own script averages over energy, so counts and shares are approximate.", "A shell's centre is the mean energy of the middle 80% of its filled states, over all its element's atoms, and its marks are the means around their 10% and 90% points. Its count includes its share of the bonds, so a formally empty shell has one too.", "What a shell has below the lowest energy that is counted, as in the 2s bands of N, O and F, is left out, so its count can be short.", "Energies are from the valence-band top, and states are counted down to −12 eV. A shell may have gaps between its marks, so its centre is a mean and needn't be a level. Weight in a distant band can pull a mark far out, and the centre too.", "The shares of the highest filled and the lowest empty state are means over any states that are degenerate with them. Those within 0.3 eV can differ, since a flatter band nearby can outweigh that state.", "The rest of the states lies in shells that aren't named, such as most elements' outer s, or in no orbital, as between the atoms. Most metals' empty p shells aren't projected on, so their neighbours' counts and shares take in part of that weight.", "These states are calculated without spin–orbit coupling, which would split Ta 5d."], "caution": "The crystal's structure or ground state is in some doubt; see the notes after the results.", "values": {"filled_shells": {"Ta 5d": {"electrons_per_atom": 2.7, "centre_eV": -4.22, "lower_mark_eV": -6.5, "upper_mark_eV": -1.5}, "N 2p": {"electrons_per_atom": 4.1, "centre_eV": -4.42, "lower_mark_eV": -6.6, "upper_mark_eV": -1.5}, "S 3p": {"electrons_per_atom": 4.5, "centre_eV": -2.37, "lower_mark_eV": -4.7, "upper_mark_eV": -0.9}}, "shares_within_0.3_eV_of_the_valence_band_top_percent": {"S 3p": 62, "N 2p": 21, "Ta 5d": 15, "the rest": 2}, "shares_within_0.3_eV_of_the_conduction_band_bottom_percent": {"Ta 5d": 78, "S 3p": 11, "N 2p": 8, "the rest": 2}, "shares_of_the_highest_filled_state_percent": {"S 3p": 78, "N 2p": 15, "Ta 5d": 5, "the rest": 2}, "shares_of_the_lowest_empty_state_percent": {"Ta 5d": 98, "S 3p": 1, "the rest": 1}}, "structure": {"cell": {"a": 3.433, "c": 27.318}, "sites": [["Ta", "6c", 0, 0, 0.217], ["N", "6c", 0, 0, 0.1384], ["S", "6c", 0, 0, 0.391]], "relaxed_in": "r²SCAN+rVV10", "starting_structure": "a calculated one from the Alexandria database"}, "ground_state": {"method": "r²SCAN+rVV10", "program": "our DFT code", "energy_above_hull_meV_per_atom": 0, "magnetic_order": "none"}, "notes_on_the_results": {"notes": ["The remaining notes are on the crystal's structure and ground state.", "The crystal's relaxation moved far from the starting structure.", "At its size, the gap in r²SCAN+rVV10 is typically 20 to 40% too narrow, by our tests, and can be under half the real one."]}, "run_times": {"this_property": ["Our DFT code, r²SCAN+rVV10 single point with density of states (6 atoms, 9×9×9 k-mesh, 19×19×19 k-mesh for the density of states): 13 s on 16 vCPUs (AMD EPYC)."]}}